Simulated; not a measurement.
{"formula": "BaCrO4", "space_group": "Pnma", "property": "refractive index and optical absorption", "method": {"name": "r²SCAN by independent particles, moved to HSE06's gap, without excitons, local fields, phonons or spin–orbit coupling", "program": "dft", "known_error": "In our tests on 54 crystals with direct gaps over 1.2 eV, it missed the refractive index measured below the gap by 3% on average, while Abbe numbers were about a quarter too high, and absorption near the edge was often only half the measured."}, "notes": ["The chromate ion also absorbs light below this gap, by an excitation within the ion, so the gap is no edge of absorption. The onsets and the Abbe number are then too high, and the index too low.", "The onsets share the error of HSE06's gap. We have no test on chromates, and in our tests on 35 oxides of other early transition metals with wide gaps, HSE06 lay 1.0 eV above the measured edge of absorption on average.", "The remaining notes are on the crystal's structure and ground state.", "In a chromate or an alkali metal's vanadate, the gap in r²SCAN can be too wide, as four were by 15 to 23% in our tests."], "structure": {"cell": {"a": 9.102, "b": 5.534, "c": 7.337}, "sites": [["Ba", "4c", 0.1836, 0.25, 0.1556], ["Cr", "4c", 0.058, 0.25, 0.6939], ["O", "4c", 0.1822, 0.25, 0.5334], ["O", "4c", 0.3907, 0.25, 0.8856], ["O", "8d", 0.0816, 0.0091, 0.8222]], "relaxed_in": "r²SCAN", "starting_structure": "a calculated one from the Materials Project"}, "values": {"refractive_index_at_long_wavelengths": 2.02, "electronic_permittivity": 4.1, "refractive_index_at_589_nm": 2.09, "refractive_index_at_589_nm_by_polarisation": {"along a": 2.12, "along b": 2.07, "along c": 2.08}, "birefringence_at_long_wavelengths": 0.042, "birefringence_at_589_nm": 0.044, "abbe_number": 21, "onset_of_direct_absorption_at_1_per_μm_eV": 4.41, "onset_above_band_gap_eV": 0.02, "onset_of_direct_absorption_at_10_per_μm_eV": 4.47, "direct_absorption_at_589_nm_per_μm": 0, "efficiency_of_an_ideal_solar_cell_0.5_μm_thick_by_direct_absorption_percent": 0.0}, "measured": ["The measured optical gap is 2.63 eV, at an unstated temperature, taken here to be of the form with space group Pnma (quoted by Gawande and Thakare, International Nano Letters, 2013).", "A measured optical gap includes the effect of vibrations, which usually narrow it, by as much as 1 eV in the widest gaps. The exciton's binding lowers it too, and only some calculations include that. It can lie above a calculated one where the gap is indirect or forbidden, or where it is read from a Tauc plot, which depends on the kind of transition that is assumed.", "Measured: refractive index 1.96 (hashemite, at 589 nm, orthorhombic)."], "ground_state": {"method": "r²SCAN", "program": "dft", "energy_above_hull_meV_per_atom": 0, "magnetic_order": "none"}, "notes_on_the_results": {"notes": ["Every transition is moved up by 1.15 eV, which makes the least direct gap 4.41 eV, as in HSE06. That is also its band gap, to within 0.02 eV.", "The transition across r²SCAN's least direct gap, at Γ, is forbidden or nearly so: its Kane energy 2|p|²/m is under 0.01 eV. The first transition at that point whose mean Kane energy is 1 eV or more lies 0.15 eV higher. But absorption is strong just above that gap, so the transition across the least direct gap doesn't describe the edge.", "The polarisations' onsets lie close together: their spread, from where one reaches 1 per μm to where all do, is 0.06 eV.", "Up to 11 eV, the mean ε₂, smoothed, has 5 peaks, of which the lowest in energy and the most prominent are 6.6 at 4.9 eV, 4.4 at 6.7 eV, 6.7 at 8.0 eV and 4.0 at 10.0 eV."]}, "run_times": {"this_property": ["HSE06 single point with band energies (24 atoms, 18 k-points, bands at 1 k-point): 1.9 min on 16 vCPUs (Intel Xeon).", "r²SCAN single point with independent-particle optics, 2 runs (24 atoms, 54 k-points): 42 s (1 k-point for the optics, 80 empty bands) and 22 min (117 empty bands) on 4 vCPUs (Intel Xeon).", "Together these used 2.0 vCPU-hours."]}}